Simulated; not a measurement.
{"formula": "Ti3Ir2Ga", "space_group": "P4/mmm", "property": "optical response and colour of a metal", "method": {"name": "r²SCAN", "program": "dft", "known_error": "In our tests on 21 metals, its reflectance near 633 nm missed the measured one by 4 percentage points in the median, but by 19 to 28 in copper, TiN and AuAl₂, and in an earlier test by 38 in VN."}, "notes": ["The spectrum is that of independent particles, without local fields or spin–orbit coupling. The free electrons' damping isn't calculated, but taken as 0.1 eV. The transitions between bands are smeared by 0.1 eV, and their lifetimes, which would smooth peaks and dips, are left out.", "A reflectance is a flat surface's at normal incidence, and the colour is that of its mirror reflection in daylight. They and ε are means over polarisations. The film is free-standing and has that mean ε, and the sunlight is AM1.5G. The sphere is far smaller than the wavelength, and a value for a range is a mean over photon energy.", "These are the figures of the magnetic order that is given, and can change much with that order. The plasma energy and colour can be far off if the moments are false.", "The lowest plasmon is taken as the first energy at which ε₁ rises through zero with an ε₂ under 2, or under 5 if that zero is sharp. The strongest peak of energy loss can lie far higher. Over 8 eV ε₁ often grazes zero, so the plasmon can be many eV wide, and another zero could have counted. Its energy hasn't been tested against measurement.", "The remaining notes are on the crystal's structure and ground state.", "r²SCAN can give a metal moments that are too large, or that the real one lacks, and can choose the wrong order."], "caution": "The crystal's structure or ground state is in some doubt; see the notes after the results.", "values": {"unscreened_plasma_energy_of_free_electrons_eV": 3.55, "least_unscreened_plasma_energy_over_polarisations_eV": 2.23, "polarisation_of_plasmon_and_onset": "across c", "lowest_plasmon_eV": 13.6, "interband_onset_eV": null, "reflectance_percent": {"450 nm": 56, "550 nm": 56, "633 nm": 53, "650 nm": 53}, "permittivity_at_633_nm": {"ε1": 17, "ε2": 26}, "interband_ε2": {"0.5 eV": 43, "0.75 eV": 36, "1 eV": 25, "1.25 eV": 22, "1.5 eV": 21, "2 eV": 27, "3 eV": 21, "5 eV": 15}, "colour_CIELAB": {"L*": 79, "a*": -3, "b*": 0, "C*": 3}, "sunlight_absorbed_by_an_opaque_piece_percent": 45, "daylight_through_a_10_nm_film_percent": 13, "width_of_hyperbolic_range_eV": 0.0, "absorption_of_a_small_sphere_in_water_um2_per_um3": {"400 to 700 nm": 8.6, "700 to 1350 nm": 4.1}, "mean_interband_ε2_from_800_to_2500_nm": 29}, "structure": {"cell": {"a": 2.897, "c": 10.994}, "sites": [["Ti", "1a", 0, 0, 0], ["Ti", "2g", 0, 0, 0.3171], ["Ir", "2h", 0.5, 0.5, 0.1523], ["Ga", "1d", 0.5, 0.5, 0.5]], "relaxed_in": "r²SCAN", "starting_structure": "a calculated one from the Alexandria database"}, "ground_state": {"method": "r²SCAN", "program": "dft", "energy_above_hull_meV_per_atom": 40, "magnetic_order": "antiferromagnetic", "kind_of_order_is_decided_in_this_method": false}, "notes_on_the_results": {"notes": ["The free electrons' plasma energy is 3.55 eV (4.1 across c and 2.2 along c). The plasmon is given for light polarised across c, where the crystal conducts best. That polarisation's ε₁ first rises through zero at 0.74 eV, but with an ε₂ of 18 that is too damped to count as a plasmon. The lowest zero that is sharp, or has little loss, is the plasmon at 13.60 eV.", "Up to 8 eV, the mean ε₂ of the transitions between bands has a local peak of 32 at 2.3 eV. For light polarised across c, the ε₂ of the transitions between bands is already over 1 at 0.3 eV, the lowest energy that is looked at, so no onset is given. A clear window, in which it stays under 1 just above the plasmon, is looked for only where the plasmon lies under 5 eV.", "At 633 nm, depending on the polarisation, it reflects 56% across c and 48% along c, a contrast of 7 points by the unrounded values.", "The absorption of a small sphere of it in water has no strong, clear peak between 0.5 and 5 eV, but rises to 36 μm² per μm³ by 5 eV. The sphere's plasmon needs ε₁ near −3.5 and a small ε₂.", "From 2.57 eV to 4.13 eV, ε₁ is negative for one polarisation and positive for another, and that is the widest of several such stretches. But to count as hyperbolic it has to be larger in size than ε₂ in both, and no such range is 0.05 eV wide. Within that stretch it comes nearest at 3.60 eV, where ε is −3.7 + 19i across c and 6.1 + 22i along c.", "The remaining notes are on the crystal's structure and ground state.", "The magnetic order is undecided, since the lowest states are too close to rank with confidence."]}, "run_times": {"this_property": ["r²SCAN single point with independent-particle optics (12 atoms, 576 k-points, 288-point k-mesh for the optics, 194 bands, k·p interpolation between the k-points, spin-polarised): 2.4 min on 16 vCPUs (AMD EPYC)."]}}